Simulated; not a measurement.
{"material": "amorphous Ga₀.₇Ba₀.₃O₁.₃₅ on GaN", "family": "amorphous insulators on GaN and silicon carbide", "design": {"channel": "GaN", "host": "Ga", "guest": "Ba", "share": 0.3, "nitrogen": 0}, "what": "one periodic stack of amorphous Ga₀.₇Ba₀.₃O₁.₃₅ and GaN(0001), with two interfaces", "formula": "Ba15Ga156H18N120O78", "method": "Quenched from the melt with the learned potential PET-MAD, and partly relaxed in r²SCAN with the channel's inner planes held. The barriers use this stack's line-up, HSE06 edges for the channel, and dielectric-dependent PBE0 edges for the vibrating glass. The channel is two mirrored halves, whose backs are capped with hydrogen and face each other across a gap.", "check_against_measurements": {"summary": "Barriers for holes were compared with 18 photoemission values from three groups, mostly of simple oxides on GaN. A change of insulator within one group's values was 0.63 eV off, against 1.03 eV for predicting no change, but among the metal oxides alone it was hardly better than predicting no change. Barriers for electrons failed the same check (1.6 eV off, no better than no change), and oxynitrides, the interface's own dipole and the other properties are unchecked.", "properties": {"barrier for holes": {"bar": "missed, with an error in a change of 0.63 eV, where 0.5 was allowed and predicting no change gives 1.03", "least_change_taken_as_resolved": "0.65 eV"}}, "failed": {"barrier for electrons": "an error in a change of 1.63 eV, against a bar of 0.50 and 1.60 for predicting no change"}}, "known_limit": "Against 12 measured cases on GaN and SiC, ten of this method's conduction edges were within about 0.8 eV, as often high as low. MgO's was about 3 eV too low, and that of an oxide of Al and Ti 1.5 eV too high. So a change in the barrier for electrons between insulators was no better than predicting none.", "caveats": ["By our own rule, a cell is partly crystallised if its cations' strongest Bragg peak is over half a perfect crystal's. Glassy ones have 0.15 to 0.4 of it, and some lie between.", "The hybrid's gaps of these glasses can miss those of real films by about 2 eV either way. Silica's is 9.9 eV against a measured 8.9 (Afanas'ev and Stesmans, 2000), and MgO's barriers on GaN are 2.3 eV for holes and 0.1 for electrons, against a measured 1.2 and 2.8 (Supardan and colleagues, 2019)."], "against_photoemission": "This very pair wasn't compared. In the check's Ga₂O₃ on GaN, the insulator's conduction edge over the channel's valence edge is 0.38 eV below one group's measured value, and the barrier for holes is within 0.1 eV of one group's measured value. This design may miss by another amount.", "quench_ps": 13.8, "partly_crystallised": false, "strongest_bragg_peak_of_the_cations": 0.162, "barriers_ev": {"electrons": 0.281, "holes": 1.63}, "r2scan_gap_at_one_k_point_ev": 2.106, "largest_force_left_ev_angstrom": 0.053, "structure_from_learned_potential": {"lattice_angstrom": [[9.567, 5.524, 0.0], [-9.567, 5.524, 0.0], [0.0, 0.0, 49.359]], "sites_fractional": [["Ga", 0.0011, 0.4985, 0.5678], ["Ga", 0.1661, 0.8285, 0.5662], ["Ga", 0.9981, 0.9952, 0.5692], ["Ga", 0.167, 0.3329, 0.5692], ["Ga", 0.3348, 0.6675, 0.5681], ["Ga", 0.3345, 0.1594, 0.5714], ["Ga", 0.499, 0.4941, 0.5703], ["Ga", 0.6645, 0.8306, 0.5677], ["Ga", 0.5054, 0.0008, 0.567], ["Ga", 0.6681, 0.3334, 0.5682], ["Ga", 0.8331, 0.6629, 0.5664], ["Ga", 0.8354, 0.1668, 0.5709], ["N", 0.1669, 0.662, 0.5544], ["N", 0.3355, 0.9977, 0.5551], ["N", 0.1685, 0.1644, 0.5575], ["N", 0.3349, 0.4986, 0.556], ["N", 0.5003, 0.8327, 0.5548], ["N", 0.4981, 0.3277, 0.5565], ["N", 0.6632, 0.6609, 0.5553], ["N", 0.8335, 0.0009, 0.556], ["N", 0.6714, 0.1682, 0.5556], ["N", 0.8343, 0.4972, 0.5547], ["N", 0.0002, 0.8312, 0.5546], ["N", 0.9998, 0.3304, 0.5559], ["Ga", 0.1668, 0.6657, 0.5154], ["Ga", 0.334, 0.0006, 0.5159], ["Ga", 0.1674, 0.1664, 0.517], ["Ga", 0.3338, 0.4997, 0.5164], ["Ga", 0.4999, 0.8331, 0.5156], ["Ga", 0.4993, 0.3325, 0.5167], ["Ga", 0.6653, 0.6653, 0.516], ["Ga", 0.8336, 0.0009, 0.5164], ["Ga", 0.6682, 0.1672, 0.5161], ["Ga", 0.8335, 0.4994, 0.5155], ["Ga", 0.0, 0.8335, 0.5155], ["Ga", 0.9997, 0.3324, 0.5163], ["N", 0.0, 0.5, 0.5029], ["N", 0.1667, 0.8333, 0.5029], ["N", 0.0, 0.0, 0.5029], ["N", 0.1667, 0.3333, 0.5029], ["N", 0.3333, 0.6667, 0.5029], ["N", 0.3333, 0.1667, 0.5029], ["N", 0.5, 0.5, 0.5029], ["N", 0.6667, 0.8333, 0.5029], ["N", 0.5, 0.0, 0.5029], ["N", 0.6667, 0.3333, 0.5029], ["N", 0.8333, 0.6667, 0.5029], ["N", 0.8333, 0.1667, 0.5029], ["Ga", 0.0, 0.5, 0.4632], ["Ga", 0.1667, 0.8333, 0.4632], ["Ga", 0.0, 0.0, 0.4632], ["Ga", 0.1667, 0.3333, 0.4632], ["Ga", 0.3333, 0.6667, 0.4632], ["Ga", 0.3333, 0.1667, 0.4632], ["Ga", 0.5, 0.5, 0.4632], ["Ga", 0.6667, 0.8333, 0.4632], ["Ga", 0.5, 0.0, 0.4632], ["Ga", 0.6667, 0.3333, 0.4632], ["Ga", 0.8333, 0.6667, 0.4632], ["Ga", 0.8333, 0.1667, 0.4632], ["N", 0.1667, 0.6667, 0.4502], ["N", 0.3333, 1.0, 0.4502], ["N", 0.1667, 0.1667, 0.4502], ["N", 0.3333, 0.5, 0.4502], ["N", 0.5, 0.8333, 0.4502], ["N", 0.5, 0.3333, 0.4502], ["N", 0.6667, 0.6667, 0.4502], ["N", 0.8333, 1.0, 0.4502], ["N", 0.6667, 0.1667, 0.4502], ["N", 0.8333, 0.5, 0.4502], ["N", 0.0, 0.8333, 0.4502], ["N", 1.0, 0.3333, 0.4502], ["Ga", 0.1667, 0.6667, 0.4106], ["Ga", 0.3333, 1.0, 0.4106], ["Ga", 0.1667, 0.1667, 0.4106], ["Ga", 0.3333, 0.5, 0.4106], ["Ga", 0.5, 0.8333, 0.4106], ["Ga", 0.5, 0.3333, 0.4106], ["Ga", 0.6667, 0.6667, 0.4106], ["Ga", 0.8333, 1.0, 0.4106], ["Ga", 0.6667, 0.1667, 0.4106], ["Ga", 0.8333, 0.5, 0.4106], ["Ga", 0.0, 0.8333, 0.4106], ["Ga", 1.0, 0.3333, 0.4106], ["N", 0.0, 0.5, 0.3976], ["N", 0.1667, 0.8333, 0.3976], ["N", 0.0, 0.0, 0.3976], ["N", 0.1667, 0.3333, 0.3976], ["N", 0.3333, 0.6667, 0.3976], ["N", 0.3333, 0.1667, 0.3976], ["N", 0.5, 0.5, 0.3976], ["N", 0.6667, 0.8333, 0.3976], ["N", 0.5, 0.0, 0.3976], ["N", 0.6667, 0.3333, 0.3976], ["N", 0.8333, 0.6667, 0.3976], ["N", 0.8333, 0.1667, 0.3976], ["Ga", 0.0, 0.5, 0.358], ["Ga", 0.1667, 0.8333, 0.358], ["Ga", 0.0, 0.0, 0.358], ["Ga", 0.1667, 0.3333, 0.358], ["Ga", 0.3333, 0.6667, 0.358], ["Ga", 0.3333, 0.1667, 0.358], ["Ga", 0.5, 0.5, 0.358], ["Ga", 0.6667, 0.8333, 0.358], ["Ga", 0.5, 0.0, 0.358], ["Ga", 0.6667, 0.3333, 0.358], ["Ga", 0.8333, 0.6667, 0.358], ["Ga", 0.8333, 0.1667, 0.358], ["N", 0.1667, 0.6667, 0.345], ["N", 0.3333, 1.0, 0.345], ["N", 0.1667, 0.1667, 0.345], ["N", 0.3333, 0.5, 0.345], ["N", 0.5, 0.8333, 0.345], ["N", 0.5, 0.3333, 0.345], ["N", 0.6667, 0.6667, 0.345], ["N", 0.8333, 1.0, 0.345], ["N", 0.6667, 0.1667, 0.345], ["N", 0.8333, 0.5, 0.345], ["N", 0.0, 0.8333, 0.345], ["N", 1.0, 0.3333, 0.345], ["H", 0.3333, 1.0, 0.3243], ["H", 0.1667, 0.1667, 0.3243], ["H", 0.3333, 0.5, 0.3243], ["H", 0.5, 0.8333, 0.3243], ["H", 0.6667, 0.6667, 0.3243], ["H", 0.6667, 0.1667, 0.3243], ["H", 0.8333, 0.5, 0.3243], ["H", 0.0, 0.8333, 0.3243], ["H", 1.0, 0.3333, 0.3243], ["Ga", 0.9973, 0.4977, 0.0002], ["Ga", 0.1673, 0.8326, 0.9989], ["Ga", 0.9994, 0.0003, 0.9999], ["Ga", 0.1611, 0.3316, 0.9987], ["Ga", 0.3336, 0.6653, 0.0018], ["Ga", 0.3314, 0.1647, 0.9999], ["Ga", 0.4978, 0.4966, 0.0008], ["Ga", 0.664, 0.8308, 0.0007], ["Ga", 0.4993, 0.0007, 0.001], ["Ga", 0.6643, 0.3344, 0.0], ["Ga", 0.8327, 0.6701, 0.0005], ["Ga", 0.8292, 0.1661, 0.0018], ["N", 0.1649, 0.6643, 0.0127], ["N", 0.3306, 0.9987, 0.0134], ["N", 0.1641, 0.1671, 0.0124], ["N", 0.3298, 0.4959, 0.0127], ["N", 0.5, 0.8325, 0.0139], ["N", 0.4983, 0.3322, 0.0134], ["N", 0.6641, 0.6635, 0.0136], ["N", 0.831, 0.9969, 0.0132], ["N", 0.6635, 0.1693, 0.0136], ["N", 0.8322, 0.5018, 0.0125], ["N", 0.0015, 0.8348, 0.0125], ["N", 0.9979, 0.3336, 0.0137], ["Ga", 0.1662, 0.6666, 0.0524], ["Ga", 0.3328, 0.9998, 0.0525], ["Ga", 0.1665, 0.167, 0.0521], ["Ga", 0.3325, 0.4988, 0.0525], ["Ga", 0.5005, 0.8335, 0.053], ["Ga", 0.4998, 0.3329, 0.0526], ["Ga", 0.6664, 0.6661, 0.0528], ["Ga", 0.8332, 0.9993, 0.0526], ["Ga", 0.6661, 0.1672, 0.0528], ["Ga", 0.8332, 0.5001, 0.0524], ["Ga", 0.0009, 0.8339, 0.0523], ["Ga", 0.0004, 0.3338, 0.0527], ["N", 0.0, 0.5, 0.0656], ["N", 0.1667, 0.8333, 0.0656], ["N", 0.0, 0.0, 0.0656], ["N", 0.1667, 0.3333, 0.0656], ["N", 0.3333, 0.6667, 0.0656], ["N", 0.3333, 0.1667, 0.0656], ["N", 0.5, 0.5, 0.0656], ["N", 0.6667, 0.8333, 0.0656], ["N", 0.5, 0.0, 0.0656], ["N", 0.6667, 0.3333, 0.0656], ["N", 0.8333, 0.6667, 0.0656], ["N", 0.8333, 0.1667, 0.0656], ["Ga", 0.0, 0.5, 0.1052], ["Ga", 0.1667, 0.8333, 0.1052], ["Ga", 0.0, 0.0, 0.1052], ["Ga", 0.1667, 0.3333, 0.1052], ["Ga", 0.3333, 0.6667, 0.1052], ["Ga", 0.3333, 0.1667, 0.1052], ["Ga", 0.5, 0.5, 0.1052], ["Ga", 0.6667, 0.8333, 0.1052], ["Ga", 0.5, 0.0, 0.1052], ["Ga", 0.6667, 0.3333, 0.1052], ["Ga", 0.8333, 0.6667, 0.1052], ["Ga", 0.8333, 0.1667, 0.1052], ["N", 0.1667, 0.6667, 0.1182], ["N", 0.3333, 1.0, 0.1182], ["N", 0.1667, 0.1667, 0.1182], ["N", 0.3333, 0.5, 0.1182], ["N", 0.5, 0.8333, 0.1182], ["N", 0.5, 0.3333, 0.1182], ["N", 0.6667, 0.6667, 0.1182], ["N", 0.8333, 1.0, 0.1182], ["N", 0.6667, 0.1667, 0.1182], ["N", 0.8333, 0.5, 0.1182], ["N", 0.0, 0.8333, 0.1182], ["N", 1.0, 0.3333, 0.1182], ["Ga", 0.1667, 0.6667, 0.1579], ["Ga", 0.3333, 1.0, 0.1579], ["Ga", 0.1667, 0.1667, 0.1579], ["Ga", 0.3333, 0.5, 0.1579], ["Ga", 0.5, 0.8333, 0.1579], ["Ga", 0.5, 0.3333, 0.1579], ["Ga", 0.6667, 0.6667, 0.1579], ["Ga", 0.8333, 1.0, 0.1579], ["Ga", 0.6667, 0.1667, 0.1579], ["Ga", 0.8333, 0.5, 0.1579], ["Ga", 0.0, 0.8333, 0.1579], ["Ga", 1.0, 0.3333, 0.1579], ["N", 0.0, 0.5, 0.1708], ["N", 0.1667, 0.8333, 0.1708], ["N", 0.0, 0.0, 0.1708], ["N", 0.1667, 0.3333, 0.1708], ["N", 0.3333, 0.6667, 0.1708], ["N", 0.3333, 0.1667, 0.1708], ["N", 0.5, 0.5, 0.1708], ["N", 0.6667, 0.8333, 0.1708], ["N", 0.5, 0.0, 0.1708], ["N", 0.6667, 0.3333, 0.1708], ["N", 0.8333, 0.6667, 0.1708], ["N", 0.8333, 0.1667, 0.1708], ["Ga", 0.0, 0.5, 0.2105], ["Ga", 0.1667, 0.8333, 0.2105], ["Ga", 0.0, 0.0, 0.2105], ["Ga", 0.1667, 0.3333, 0.2105], ["Ga", 0.3333, 0.6667, 0.2105], ["Ga", 0.3333, 0.1667, 0.2105], ["Ga", 0.5, 0.5, 0.2105], ["Ga", 0.6667, 0.8333, 0.2105], ["Ga", 0.5, 0.0, 0.2105], ["Ga", 0.6667, 0.3333, 0.2105], ["Ga", 0.8333, 0.6667, 0.2105], ["Ga", 0.8333, 0.1667, 0.2105], ["N", 0.1667, 0.6667, 0.2234], ["N", 0.3333, 1.0, 0.2234], ["N", 0.1667, 0.1667, 0.2234], ["N", 0.3333, 0.5, 0.2234], ["N", 0.5, 0.8333, 0.2234], ["N", 0.5, 0.3333, 0.2234], ["N", 0.6667, 0.6667, 0.2234], ["N", 0.8333, 1.0, 0.2234], ["N", 0.6667, 0.1667, 0.2234], ["N", 0.8333, 0.5, 0.2234], ["N", 0.0, 0.8333, 0.2234], ["N", 1.0, 0.3333, 0.2234], ["H", 0.3333, 1.0, 0.2441], ["H", 0.1667, 0.1667, 0.2441], ["H", 0.3333, 0.5, 0.2441], ["H", 0.5, 0.8333, 0.2441], ["H", 0.6667, 0.6667, 0.2441], ["H", 0.6667, 0.1667, 0.2441], ["H", 0.8333, 0.5, 0.2441], ["H", 0.0, 0.8333, 0.2441], ["H", 1.0, 0.3333, 0.2441], ["O", 0.7593, 0.6056, 0.8604], ["O", 0.4119, 0.081, 0.7124], ["Ba", 0.2435, 0.4295, 0.6884], ["O", 0.1115, 0.1551, 0.8255], ["Ba", 0.258, 0.9087, 0.8436], ["Ba", 0.6587, 0.1356, 0.9265], ["O", 0.9161, 0.321, 0.8063], ["O", 0.7808, 0.8007, 0.6534], ["O", 0.3158, 0.7232, 0.8675], ["O", 0.1589, 0.3512, 0.6068], ["Ga", 0.8133, 0.8093, 0.617], ["Ga", 0.4778, 0.2232, 0.7978], ["O", 0.5782, 0.1082, 0.6554], ["Ga", 0.0729, 0.4306, 0.939], ["Ga", 0.0099, 0.3529, 0.6301], ["O", 0.4623, 0.2755, 0.9115], ["Ga", 0.8744, 0.6556, 0.8904], ["Ga", 0.1293, 0.6142, 0.8845], ["O", 0.5021, 0.5903, 0.7258], ["Ga", 0.484, 0.33, 0.9461], ["Ga", 0.915, 0.1732, 0.7847], ["Ga", 0.5243, 0.4449, 0.6426], ["Ga", 0.9726, 0.399, 0.7372], ["O", 0.6204, 0.9208, 0.8838], ["O", 0.4866, 0.4889, 0.9623], ["Ga", 0.8217, 0.398, 0.7856], ["O", 0.9849, 0.4257, 0.701], ["O", 0.4333, 0.2862, 0.6658], ["O", 0.5772, 0.8033, 0.7639], ["Ga", 0.3599, 0.6392, 0.8377], ["Ba", 0.141, 0.0983, 0.6433], ["O", 0.9859, 0.998, 0.9615], ["O", 0.07, 0.161, 0.7735], ["Ga", 0.4925, 0.647, 0.9475], ["O", 0.6286, 0.9085, 0.7074], ["O", 0.1858, 0.8281, 0.9621], ["O", 0.8826, 0.0066, 0.8624], ["Ba", 0.6771, 0.0629, 0.84], ["Ga", 0.0301, 0.9981, 0.8472], ["Ga", 0.675, 0.1914, 0.6232], ["O", 0.042, 0.2498, 0.6563], ["Ba", 0.2111, 0.0059, 0.9218], ["O", 0.7351, 0.6999, 0.8003], ["Ga", 0.3165, 0.5092, 0.6217], ["O", 0.8422, 0.6819, 0.9623], ["O", 0.0295, 0.4667, 0.8607], ["O", 0.1441, 0.408, 0.7426], ["O", 0.1235, 0.3218, 0.9618], ["O", 0.9745, 0.4901, 0.9622], ["O", 0.822, 0.6533, 0.6037], ["O", 0.8944, 0.5477, 0.8125], ["O", 0.0189, 0.8835, 0.6812], ["O", 0.8243, 0.5036, 0.912], ["O", 0.7098, 0.5131, 0.6517], ["Ga", 0.8433, 0.4397, 0.6818], ["Ga", 0.1208, 0.2303, 0.7387], ["Ba", 0.3711, 0.5392, 0.772], ["O", 0.975, 0.9642, 0.6056], ["Ga", 0.2177, 0.1842, 0.7959], ["O", 0.6632, 0.3632, 0.9618], ["Ga", 0.0321, 0.4995, 0.8247], ["O", 0.0028, 0.8429, 0.8269], ["Ba", 0.1235, 0.2974, 0.8735], ["O", 0.854, 0.2251, 0.7539], ["O", 0.819, 0.1616, 0.9656], ["O", 0.8169, 0.8036, 0.7328], ["O", 0.0645, 0.7373, 0.8839], ["O", 0.9881, 0.6548, 0.6479], ["Ba", 0.8227, 0.1372, 0.6825], ["O", 0.8361, 0.1935, 0.609], ["O", 0.9756, 0.2707, 0.918], ["Ga", 0.7794, 0.9092, 0.8917], ["O", 0.1728, 0.0498, 0.8718], ["O", 0.6853, 0.2944, 0.7001], ["O", 0.7808, 0.0118, 0.7995], ["O", 0.8621, 0.6017, 0.6977], ["Ba", 0.5379, 0.8236, 0.6468], ["Ga", 0.6331, 0.7756, 0.7284], ["Ga", 0.8346, 0.6737, 0.8278], ["O", 0.8182, 0.989, 0.9255], ["Ga", 0.4469, 0.7807, 0.896], ["O", 0.6825, 0.3456, 0.6061], ["O", 0.4918, 0.1507, 0.8298], ["O", 0.1864, 0.8208, 0.6029], ["Ga", 0.952, 0.1459, 0.9461], ["O", 0.1228, 0.9359, 0.734], ["O", 0.8476, 0.3605, 0.6483], ["Ba", 0.5902, 0.0435, 0.7443], ["O", 0.5242, 0.0188, 0.6051], ["O", 0.3956, 0.3362, 0.7996], ["O", 0.9982, 0.509, 0.6057], ["Ga", 0.155, 0.6747, 0.6272], ["O", 0.6586, 0.7901, 0.9636], ["O", 0.3009, 0.2653, 0.7349], ["Ga", 0.6612, 0.8181, 0.7968], ["O", 0.3083, 0.0857, 0.7778], ["Ga", 0.8263, 0.8366, 0.9448], ["Ga", 0.2936, 0.0962, 0.737], ["Ga", 0.9738, 0.9305, 0.7134], ["O", 0.637, 0.2974, 0.7768], ["O", 0.3423, 0.179, 0.9634], ["O", 0.0066, 0.1122, 0.7131], ["Ga", 0.8659, 0.7064, 0.6671], ["O", 0.4299, 0.5418, 0.6528], ["O", 0.2123, 0.6099, 0.8134], ["O", 0.33, 0.121, 0.6084], ["O", 0.6632, 0.8185, 0.6043], ["Ga", 0.8321, 0.52, 0.9479], ["O", 0.183, 0.5657, 0.9153], ["O", 0.3359, 0.6702, 0.6056], ["Ga", 0.5176, 0.1929, 0.6806], ["O", 0.4572, 0.4589, 0.6072], ["O", 0.8365, 0.786, 0.9078], ["O", 0.4984, 0.6647, 0.9117], ["Ga", 0.3434, 0.8295, 0.9504], ["O", 0.383, 0.8829, 0.9149], ["O", 0.2991, 0.8486, 0.6486], ["O", 0.351, 0.486, 0.8517], ["O", 0.3522, 0.673, 0.9637], ["O", 0.4972, 0.9854, 0.9646], ["O", 0.1721, 0.5334, 0.6459], ["Ba", 0.6407, 0.4672, 0.7286], ["Ga", 0.3467, 0.9698, 0.6191], ["Ba", 0.5026, 0.382, 0.8638], ["O", 0.9203, 0.5091, 0.7567], ["Ba", 0.9712, 0.7708, 0.7706], ["O", 0.5216, 0.7853, 0.8222], ["Ga", 0.8373, 0.5111, 0.6242], ["Ba", 0.1626, 0.77, 0.6921]]}, "structure_after_r2scan": {"lattice_angstrom": [[9.567, 5.524, 0.0], [-9.567, 5.524, 0.0], [0.0, 0.0, 49.359]], "sites_fractional": [["Ga", 0.001, 0.5004, 0.5677], ["Ga", 0.1661, 0.83, 0.566], ["Ga", 0.9983, 0.9971, 0.5689], ["Ga", 0.1668, 0.3349, 0.569], ["Ga", 0.335, 0.6692, 0.5679], ["Ga", 0.3338, 0.1609, 0.5711], ["Ga", 0.4986, 0.4954, 0.57], ["Ga", 0.6644, 0.832, 0.5676], ["Ga", 0.5051, 0.0025, 0.5671], ["Ga", 0.6679, 0.335, 0.5681], ["Ga", 0.833, 0.6648, 0.5662], ["Ga", 0.8351, 0.1687, 0.5706], ["N", 0.1669, 0.6634, 0.5543], ["N", 0.3356, 0.9992, 0.555], ["N", 0.1683, 0.1664, 0.5574], ["N", 0.3349, 0.5002, 0.5559], ["N", 0.5005, 0.8347, 0.5548], ["N", 0.498, 0.3292, 0.5564], ["N", 0.6631, 0.6624, 0.5552], ["N", 0.8335, 0.0026, 0.5559], ["N", 0.6711, 0.1698, 0.5556], ["N", 0.8341, 0.4989, 0.5547], ["N", 0.0003, 0.8328, 0.5545], ["N", 0.9998, 0.3324, 0.5558], ["Ga", 0.1668, 0.6659, 0.5154], ["Ga", 0.3341, 0.0008, 0.5158], ["Ga", 0.1674, 0.1667, 0.5169], ["Ga", 0.3338, 0.5, 0.5163], ["Ga", 0.4999, 0.8335, 0.5156], ["Ga", 0.4992, 0.3326, 0.5166], ["Ga", 0.6653, 0.6655, 0.5159], ["Ga", 0.8336, 0.0012, 0.5164], ["Ga", 0.6681, 0.1674, 0.5161], ["Ga", 0.8335, 0.4996, 0.5155], ["Ga", 0.0, 0.8337, 0.5154], ["Ga", 0.9997, 0.3327, 0.5163], ["N", 0.0, 0.5, 0.5029], ["N", 0.1667, 0.8333, 0.5029], ["N", 0.0, 0.0, 0.5029], ["N", 0.1667, 0.3333, 0.5029], ["N", 0.3333, 0.6667, 0.5029], ["N", 0.3333, 0.1667, 0.5029], ["N", 0.5, 0.5, 0.5029], ["N", 0.6667, 0.8333, 0.5029], ["N", 0.5, 0.0, 0.5029], ["N", 0.6667, 0.3333, 0.5029], ["N", 0.8333, 0.6667, 0.5029], ["N", 0.8333, 0.1667, 0.5029], ["Ga", 0.0, 0.5, 0.4632], ["Ga", 0.1667, 0.8333, 0.4632], ["Ga", 0.0, 0.0, 0.4632], ["Ga", 0.1667, 0.3333, 0.4632], ["Ga", 0.3333, 0.6667, 0.4632], ["Ga", 0.3333, 0.1667, 0.4632], ["Ga", 0.5, 0.5, 0.4632], ["Ga", 0.6667, 0.8333, 0.4632], ["Ga", 0.5, 0.0, 0.4632], ["Ga", 0.6667, 0.3333, 0.4632], ["Ga", 0.8333, 0.6667, 0.4632], ["Ga", 0.8333, 0.1667, 0.4632], ["N", 0.1667, 0.6667, 0.4502], ["N", 0.3333, 1.0, 0.4502], ["N", 0.1667, 0.1667, 0.4502], ["N", 0.3333, 0.5, 0.4502], ["N", 0.5, 0.8333, 0.4502], ["N", 0.5, 0.3333, 0.4502], ["N", 0.6667, 0.6667, 0.4502], ["N", 0.8333, 1.0, 0.4502], ["N", 0.6667, 0.1667, 0.4502], ["N", 0.8333, 0.5, 0.4502], ["N", 0.0, 0.8333, 0.4502], ["N", 1.0, 0.3333, 0.4502], ["Ga", 0.1667, 0.6667, 0.4106], ["Ga", 0.3333, 1.0, 0.4106], ["Ga", 0.1667, 0.1667, 0.4106], ["Ga", 0.3333, 0.5, 0.4106], ["Ga", 0.5, 0.8333, 0.4106], ["Ga", 0.5, 0.3333, 0.4106], ["Ga", 0.6667, 0.6667, 0.4106], ["Ga", 0.8333, 1.0, 0.4106], ["Ga", 0.6667, 0.1667, 0.4106], ["Ga", 0.8333, 0.5, 0.4106], ["Ga", 0.0, 0.8333, 0.4106], ["Ga", 1.0, 0.3333, 0.4106], ["N", 0.0, 0.5, 0.3976], ["N", 0.1667, 0.8333, 0.3976], ["N", 0.0, 0.0, 0.3976], ["N", 0.1667, 0.3333, 0.3976], ["N", 0.3333, 0.6667, 0.3976], ["N", 0.3333, 0.1667, 0.3976], ["N", 0.5, 0.5, 0.3976], ["N", 0.6667, 0.8333, 0.3976], ["N", 0.5, 0.0, 0.3976], ["N", 0.6667, 0.3333, 0.3976], ["N", 0.8333, 0.6667, 0.3976], ["N", 0.8333, 0.1667, 0.3976], ["Ga", 0.0, 0.5, 0.358], ["Ga", 0.1667, 0.8333, 0.358], ["Ga", 0.0, 0.0, 0.358], ["Ga", 0.1667, 0.3333, 0.358], ["Ga", 0.3333, 0.6667, 0.358], ["Ga", 0.3333, 0.1667, 0.358], ["Ga", 0.5, 0.5, 0.358], ["Ga", 0.6667, 0.8333, 0.358], ["Ga", 0.5, 0.0, 0.358], ["Ga", 0.6667, 0.3333, 0.358], ["Ga", 0.8333, 0.6667, 0.358], ["Ga", 0.8333, 0.1667, 0.358], ["N", 0.1667, 0.6667, 0.345], ["N", 0.3333, 1.0, 0.345], ["N", 0.1667, 0.1667, 0.345], ["N", 0.3333, 0.5, 0.345], ["N", 0.5, 0.8333, 0.345], ["N", 0.5, 0.3333, 0.345], ["N", 0.6667, 0.6667, 0.345], ["N", 0.8333, 1.0, 0.345], ["N", 0.6667, 0.1667, 0.345], ["N", 0.8333, 0.5, 0.345], ["N", 0.0, 0.8333, 0.345], ["N", 1.0, 0.3333, 0.345], ["H", 0.3333, 1.0, 0.3243], ["H", 0.1667, 0.1667, 0.3243], ["H", 0.3333, 0.5, 0.3243], ["H", 0.5, 0.8333, 0.3243], ["H", 0.6667, 0.6667, 0.3243], ["H", 0.6667, 0.1667, 0.3243], ["H", 0.8333, 0.5, 0.3243], ["H", 0.0, 0.8333, 0.3243], ["H", 1.0, 0.3333, 0.3243], ["Ga", 0.9984, 0.4984, 0.9999], ["Ga", 0.1681, 0.8335, 0.9988], ["Ga", 0.0004, 0.0011, 0.9998], ["Ga", 0.1618, 0.3323, 0.9986], ["Ga", 0.3343, 0.6662, 0.0015], ["Ga", 0.3327, 0.1658, 0.9999], ["Ga", 0.4986, 0.4974, 0.0005], ["Ga", 0.6649, 0.8315, 0.0006], ["Ga", 0.5001, 0.0014, 0.0009], ["Ga", 0.6652, 0.3353, 0.0], ["Ga", 0.8336, 0.6707, 0.0003], ["Ga", 0.8299, 0.1666, 0.0016], ["N", 0.1658, 0.665, 0.0125], ["N", 0.3316, 0.9996, 0.0133], ["N", 0.1653, 0.1681, 0.0122], ["N", 0.3309, 0.4969, 0.0124], ["N", 0.5009, 0.8332, 0.0137], ["N", 0.4995, 0.3335, 0.0133], ["N", 0.6651, 0.6641, 0.0134], ["N", 0.832, 0.9977, 0.0131], ["N", 0.6645, 0.1701, 0.0134], ["N", 0.8334, 0.5026, 0.0124], ["N", 0.0022, 0.8353, 0.0124], ["N", 0.9989, 0.3344, 0.0135], ["Ga", 0.1663, 0.6667, 0.0523], ["Ga", 0.3328, 0.9999, 0.0525], ["Ga", 0.1665, 0.1671, 0.0521], ["Ga", 0.3326, 0.499, 0.0524], ["Ga", 0.5006, 0.8337, 0.0529], ["Ga", 0.4999, 0.3332, 0.0527], ["Ga", 0.6665, 0.6662, 0.0528], ["Ga", 0.8333, 0.9994, 0.0526], ["Ga", 0.6661, 0.1672, 0.0528], ["Ga", 0.8334, 0.5003, 0.0524], ["Ga", 0.0009, 0.834, 0.0523], ["Ga", 0.0005, 0.3339, 0.0527], ["N", 0.0, 0.5, 0.0656], ["N", 0.1667, 0.8333, 0.0656], ["N", 0.0, 0.0, 0.0656], ["N", 0.1667, 0.3333, 0.0656], ["N", 0.3333, 0.6667, 0.0656], ["N", 0.3333, 0.1667, 0.0656], ["N", 0.5, 0.5, 0.0656], ["N", 0.6667, 0.8333, 0.0656], ["N", 0.5, 0.0, 0.0656], ["N", 0.6667, 0.3333, 0.0656], ["N", 0.8333, 0.6667, 0.0656], ["N", 0.8333, 0.1667, 0.0656], ["Ga", 0.0, 0.5, 0.1052], ["Ga", 0.1667, 0.8333, 0.1052], ["Ga", 0.0, 0.0, 0.1052], ["Ga", 0.1667, 0.3333, 0.1052], ["Ga", 0.3333, 0.6667, 0.1052], ["Ga", 0.3333, 0.1667, 0.1052], ["Ga", 0.5, 0.5, 0.1052], ["Ga", 0.6667, 0.8333, 0.1052], ["Ga", 0.5, 0.0, 0.1052], ["Ga", 0.6667, 0.3333, 0.1052], ["Ga", 0.8333, 0.6667, 0.1052], ["Ga", 0.8333, 0.1667, 0.1052], ["N", 0.1667, 0.6667, 0.1182], ["N", 0.3333, 1.0, 0.1182], ["N", 0.1667, 0.1667, 0.1182], ["N", 0.3333, 0.5, 0.1182], ["N", 0.5, 0.8333, 0.1182], ["N", 0.5, 0.3333, 0.1182], ["N", 0.6667, 0.6667, 0.1182], ["N", 0.8333, 1.0, 0.1182], ["N", 0.6667, 0.1667, 0.1182], ["N", 0.8333, 0.5, 0.1182], ["N", 0.0, 0.8333, 0.1182], ["N", 1.0, 0.3333, 0.1182], ["Ga", 0.1667, 0.6667, 0.1579], ["Ga", 0.3333, 1.0, 0.1579], ["Ga", 0.1667, 0.1667, 0.1579], ["Ga", 0.3333, 0.5, 0.1579], ["Ga", 0.5, 0.8333, 0.1579], ["Ga", 0.5, 0.3333, 0.1579], ["Ga", 0.6667, 0.6667, 0.1579], ["Ga", 0.8333, 1.0, 0.1579], ["Ga", 0.6667, 0.1667, 0.1579], ["Ga", 0.8333, 0.5, 0.1579], ["Ga", 0.0, 0.8333, 0.1579], ["Ga", 1.0, 0.3333, 0.1579], ["N", 0.0, 0.5, 0.1708], ["N", 0.1667, 0.8333, 0.1708], ["N", 0.0, 0.0, 0.1708], ["N", 0.1667, 0.3333, 0.1708], ["N", 0.3333, 0.6667, 0.1708], ["N", 0.3333, 0.1667, 0.1708], ["N", 0.5, 0.5, 0.1708], ["N", 0.6667, 0.8333, 0.1708], ["N", 0.5, 0.0, 0.1708], ["N", 0.6667, 0.3333, 0.1708], ["N", 0.8333, 0.6667, 0.1708], ["N", 0.8333, 0.1667, 0.1708], ["Ga", 0.0, 0.5, 0.2105], ["Ga", 0.1667, 0.8333, 0.2105], ["Ga", 0.0, 0.0, 0.2105], ["Ga", 0.1667, 0.3333, 0.2105], ["Ga", 0.3333, 0.6667, 0.2105], ["Ga", 0.3333, 0.1667, 0.2105], ["Ga", 0.5, 0.5, 0.2105], ["Ga", 0.6667, 0.8333, 0.2105], ["Ga", 0.5, 0.0, 0.2105], ["Ga", 0.6667, 0.3333, 0.2105], ["Ga", 0.8333, 0.6667, 0.2105], ["Ga", 0.8333, 0.1667, 0.2105], ["N", 0.1667, 0.6667, 0.2234], ["N", 0.3333, 1.0, 0.2234], ["N", 0.1667, 0.1667, 0.2234], ["N", 0.3333, 0.5, 0.2234], ["N", 0.5, 0.8333, 0.2234], ["N", 0.5, 0.3333, 0.2234], ["N", 0.6667, 0.6667, 0.2234], ["N", 0.8333, 1.0, 0.2234], ["N", 0.6667, 0.1667, 0.2234], ["N", 0.8333, 0.5, 0.2234], ["N", 0.0, 0.8333, 0.2234], ["N", 1.0, 0.3333, 0.2234], ["H", 0.3333, 1.0, 0.2441], ["H", 0.1667, 0.1667, 0.2441], ["H", 0.3333, 0.5, 0.2441], ["H", 0.5, 0.8333, 0.2441], ["H", 0.6667, 0.6667, 0.2441], ["H", 0.6667, 0.1667, 0.2441], ["H", 0.8333, 0.5, 0.2441], ["H", 0.0, 0.8333, 0.2441], ["H", 1.0, 0.3333, 0.2441], ["O", 0.7655, 0.6109, 0.8601], ["O", 0.4199, 0.0925, 0.7131], ["Ba", 0.2407, 0.4334, 0.6877], ["O", 0.1191, 0.1617, 0.8263], ["Ba", 0.2677, 0.9201, 0.8457], ["Ba", 0.6592, 0.1363, 0.9266], ["O", 0.9224, 0.3319, 0.8048], ["O", 0.7831, 0.8077, 0.6534], ["O", 0.3185, 0.7262, 0.8673], ["O", 0.1588, 0.3561, 0.6065], ["Ga", 0.8147, 0.8136, 0.617], ["Ga", 0.4839, 0.2314, 0.7982], ["O", 0.5823, 0.1131, 0.6557], ["Ga", 0.0735, 0.4302, 0.9387], ["Ga", 0.0088, 0.3575, 0.6298], ["O", 0.4655, 0.279, 0.9113], ["Ga", 0.877, 0.6573, 0.8906], ["Ga", 0.1322, 0.6152, 0.8841], ["O", 0.5094, 0.6005, 0.725], ["Ga", 0.4875, 0.3323, 0.946], ["Ga", 0.9189, 0.1838, 0.7836], ["Ga", 0.5246, 0.4489, 0.6424], ["Ga", 0.9776, 0.4092, 0.7367], ["O", 0.6226, 0.9243, 0.8834], ["O", 0.4884, 0.4905, 0.9619], ["Ga", 0.8267, 0.4114, 0.7857], ["O", 0.9912, 0.4393, 0.7005], ["O", 0.4359, 0.2887, 0.6653], ["O", 0.5819, 0.8093, 0.764], ["Ga", 0.3669, 0.6467, 0.8373], ["Ba", 0.1412, 0.1043, 0.6432], ["O", 0.9867, 0.9986, 0.9614], ["O", 0.0781, 0.1754, 0.774], ["Ga", 0.4941, 0.649, 0.9474], ["O", 0.6292, 0.9169, 0.7079], ["O", 0.1862, 0.8293, 0.9618], ["O", 0.8838, 0.0062, 0.8621], ["Ba", 0.6888, 0.0742, 0.8407], ["Ga", 0.0361, 0.0044, 0.8479], ["Ga", 0.6762, 0.196, 0.6234], ["O", 0.0378, 0.253, 0.656], ["Ba", 0.21, 0.0107, 0.9226], ["O", 0.7456, 0.7138, 0.8006], ["Ga", 0.3169, 0.5131, 0.6215], ["O", 0.8427, 0.6823, 0.962], ["O", 0.0347, 0.4692, 0.8598], ["O", 0.1507, 0.4203, 0.7419], ["O", 0.1247, 0.3223, 0.9614], ["O", 0.9765, 0.4918, 0.9617], ["O", 0.8237, 0.6579, 0.6036], ["O", 0.9034, 0.5595, 0.8123], ["O", 0.0224, 0.8903, 0.681], ["O", 0.8224, 0.503, 0.9117], ["O", 0.7106, 0.5208, 0.6514], ["Ga", 0.846, 0.4479, 0.6816], ["Ga", 0.129, 0.2426, 0.739], ["Ba", 0.3785, 0.545, 0.7714], ["O", 0.9761, 0.9685, 0.6055], ["Ga", 0.2235, 0.1921, 0.7965], ["O", 0.6649, 0.3639, 0.9617], ["Ga", 0.04, 0.5065, 0.824], ["O", 0.0137, 0.8523, 0.8272], ["Ba", 0.1362, 0.3068, 0.8744], ["O", 0.861, 0.2303, 0.7517], ["O", 0.8203, 0.1626, 0.9653], ["O", 0.8252, 0.8186, 0.7327], ["O", 0.0665, 0.7375, 0.8837], ["O", 0.9886, 0.66, 0.6479], ["Ba", 0.8247, 0.145, 0.684], ["O", 0.8364, 0.1989, 0.6086], ["O", 0.9751, 0.2705, 0.9176], ["Ga", 0.7803, 0.9098, 0.8915], ["O", 0.1768, 0.0566, 0.8728], ["O", 0.6899, 0.3031, 0.6999], ["O", 0.7822, 0.0239, 0.7985], ["O", 0.8626, 0.6085, 0.6976], ["Ba", 0.538, 0.8283, 0.6467], ["Ga", 0.6398, 0.7858, 0.7284], ["Ga", 0.8444, 0.6848, 0.828], ["O", 0.819, 0.9894, 0.9252], ["Ga", 0.4496, 0.7841, 0.8958], ["O", 0.6826, 0.3492, 0.606], ["O", 0.5009, 0.16, 0.8301], ["O", 0.1876, 0.8233, 0.6026], ["Ga", 0.9523, 0.146, 0.9459], ["O", 0.131, 0.945, 0.7338], ["O", 0.8474, 0.3665, 0.6482], ["Ba", 0.5942, 0.0507, 0.7456], ["O", 0.5233, 0.0238, 0.6051], ["O", 0.4017, 0.3438, 0.8], ["O", 0.9983, 0.5133, 0.6055], ["Ga", 0.1543, 0.6788, 0.6273], ["O", 0.6597, 0.7922, 0.9634], ["O", 0.3096, 0.2767, 0.7359], ["Ga", 0.6674, 0.8286, 0.7969], ["O", 0.3149, 0.0944, 0.7781], ["Ga", 0.8272, 0.8375, 0.9446], ["Ga", 0.3007, 0.1064, 0.7376], ["Ga", 0.9831, 0.9421, 0.7133], ["O", 0.6424, 0.3073, 0.7769], ["O", 0.3463, 0.1811, 0.9633], ["O", 0.021, 0.1256, 0.7125], ["Ga", 0.8667, 0.713, 0.6672], ["O", 0.4291, 0.5444, 0.6527], ["O", 0.2203, 0.6135, 0.8125], ["O", 0.3264, 0.1226, 0.6081], ["O", 0.664, 0.8216, 0.6042], ["Ga", 0.8329, 0.5202, 0.9478], ["O", 0.1843, 0.5606, 0.9142], ["O", 0.3376, 0.6738, 0.6053], ["Ga", 0.5221, 0.1988, 0.6808], ["O", 0.458, 0.4628, 0.607], ["O", 0.8368, 0.786, 0.9076], ["O", 0.5017, 0.6684, 0.9115], ["Ga", 0.3441, 0.8315, 0.9502], ["O", 0.3828, 0.884, 0.9146], ["O", 0.2986, 0.8526, 0.6486], ["O", 0.3589, 0.4935, 0.8512], ["O", 0.3531, 0.6746, 0.9633], ["O", 0.4974, 0.9874, 0.9643], ["O", 0.172, 0.5376, 0.6455], ["Ba", 0.6402, 0.4719, 0.7285], ["Ga", 0.3455, 0.9734, 0.6191], ["Ba", 0.5106, 0.3913, 0.864], ["O", 0.9233, 0.5175, 0.7563], ["Ba", 0.9764, 0.7817, 0.7705], ["O", 0.5278, 0.7948, 0.8222], ["Ga", 0.837, 0.5154, 0.6241], ["Ba", 0.1612, 0.772, 0.6922]]}, "definitions": "The barrier for holes is the channel's valence edge less the insulator's, and that for electrons is the insulator's conduction edge less the channel's. By our own rule, the glass's valence edge passes over one filled level for every 20 anions, which in oxides usually puts it 0.2 to 0.7 eV under the highest, and with nitrogen can put it further. Its conduction edge passes over up to as many empty levels that are spread over fewer than ten atoms.", "run_times": ["r²SCAN and HSE06 on the channel's crystal (4 atoms): 11 s on 16 vCPUs (Intel Xeon).", "melt, quench and vibrations of the glass with PET-MAD, 6 runs (113 atoms): 2,467 to 2,678 s each on 4 vCPUs (AMD EPYC).", "r²SCAN relaxation of the glass in the DFT code, 6 runs (113 atoms): 236 to 598 s each on 16 vCPUs (AMD EPYC, Intel Xeon).", "levels of the glass in the DFT code, once with HSE06 and twice with dielectric-dependent PBE0, 6 runs (113 atoms): 511 to 1,018 s each on 16 vCPUs (AMD EPYC, Intel Xeon).", "melt and quench of the insulator on the channel with PET-MAD, 10 runs (297 atoms): 653 to 1,509 s each on 16 vCPUs (AMD EPYC).", "r²SCAN relaxation of the stack in the DFT code, 10 runs (387 atoms): 439 to 1,197 s each on 16 vCPUs (Intel Xeon)."]}